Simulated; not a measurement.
{"formula": "La3Cu8Zn", "space_group": "P3m1", "property": "relaxed structure and formation energy", "method": {"name": "r²SCAN", "program": "dft", "known_error": "On alloys and other crystals with few anions or none in our tests, it missed measured formation enthalpies by 0.05 eV per atom and volumes by 1.5% on average. Its competing phases and elements may have used any of our builds. Put on one zero, their energies agreed within 0.13 meV per atom in nine of ten, but about one magnetic run in fifty ended in another state."}, "notes": ["The hull is built from a list of measured and predicted phases of these elements, in the same method. Most of those were relaxed by a learned potential and then loosely by DFT, which in a few left the potential's cell as it was.", "In our tests the cohesive energies of 22 transition metals missed by 0.4 eV per atom on average, and a compound carries its elements' errors in proportion.", "The states at the Fermi level are averaged over about 0.1 eV.", "A label such as La1 counts that element's sites, in the structure's order.", "The formation energy is relative to double hcp La, fcc Cu and hcp Zn.", "Our list of phases has no other structure of this formula, so none was compared."], "values": {"formation_energy_eV_per_atom": -0.098, "energy_above_hull_meV_per_atom": 97, "cohesive_energy_eV_per_atom": 3.8, "band_gap_eV": 0.0, "states_at_fermi_level_per_eV_per_atom": 0.6, "unenhanced_sommerfeld_coefficient_mJ_per_K2_per_mol_of_atoms": 1.4, "density_g_per_cm3": 8.0, "volume_Å3_per_atom": 17.13, "magnetic_order": "none", "dimensions_of_bonding": 3, "is_polar": true, "nearest_neighbours_Å": {"Cu–Cu": 2.51, "Cu–Zn": 2.81, "La–Cu": 2.92}, "neighbours": {"La1": "12 Cu (3 at 2.92, 3 at 3.07 and 6 at 3.13 Å), 3 Zn at 3.11 Å and 1 La at 3.39 Å", "La2": "12 Cu (3 at 3.07, 6 at 3.13 and 3 at 3.15 Å) and 4 La (3 at 3.30 and 1 at 3.39 Å)", "La3": "12 Cu (6 at 3.00, 3 at 3.16 and 3 at 3.35 Å), 1 Zn at 3.22 Å and 3 La at 3.30 Å", "Cu1": "6 Cu (3 at 2.61 and 3 at 2.72 Å) and 6 La (3 at 3.07 and 3 at 3.16 Å) [icosahedron]", "Cu2": "6 Cu (3 at 2.51 and 3 at 2.60 Å), 3 Zn at 3.05 Å and 3 La at 3.07 Å [distorted icosahedron]", "Cu3": "6 Cu at 2.60 to 2.64 Å, 1 Zn at 2.81 Å and 5 La (4 at 3.13 and 1 at 3.35 Å) [icosahedron]", "Cu4": "6 Cu at 2.51 to 2.74 Å, 4 La (1 at 2.92, 2 at 3.00 and 1 at 3.15 Å) and 2 Zn at 3.18 Å [icosahedron]", "Zn": "12 Cu (3 at 2.81, 3 at 3.05 and 6 at 3.18 Å) and 4 La (3 at 3.11 and 1 at 3.22 Å)"}, "lowest_mixture_of_other_formulas": [{"formula": "LaCu2", "space_group": "P6/mmm", "share_of_atoms": 0.556, "formation_energy_eV_per_atom": -0.195, "structure_is_from": "the Materials Project"}, {"formula": "LaCu5Zn", "space_group": "Pnma", "share_of_atoms": 0.389, "formation_energy_eV_per_atom": -0.18, "structure_is_from": "Alexandria"}, {"formula": "LaCu2Zn3", "space_group": "P6/mmm", "share_of_atoms": 0.056, "formation_energy_eV_per_atom": -0.313, "structure_is_by_analogy": true}], "energy_above_that_mixture_meV_per_atom": 97}, "structure": {"cell": {"a": 5.262, "c": 8.573}, "sites": [["La", "1a", 0, 0, 0], ["La", "1a", 0, 0, 0.3959], ["La", "1b", "1/3", "2/3", 0.5463], ["Cu", "1c", "2/3", "1/3", 0.4454], ["Cu", "1c", "2/3", "1/3", 0.9518], ["Cu", "3d", 0.5005, 0.4995, 0.1979], ["Cu", "3d", 0.8265, 0.1735, 0.7133], ["Zn", "1b", "1/3", "2/3", 0.9222]], "relaxed_in": "r²SCAN", "before_relaxation": {"source": "a calculated one from the Alexandria database", "space_group": "P3m1", "cell": {"a": 5.305, "c": 8.647}, "sites": [["La", "1a", 0, 0, 0], ["La", "1a", 0, 0, 0.3933], ["La", "1b", "1/3", "2/3", 0.5432], ["Cu", "1c", "2/3", "1/3", 0.4463], ["Cu", "1c", "2/3", "1/3", 0.9504], ["Cu", "3d", 0.5004, 0.4996, 0.1978], ["Cu", "3d", 0.8283, 0.1717, 0.7109], ["Zn", "1b", "1/3", "2/3", 0.9157]]}}, "notes_on_the_results": {"notes": ["DFT reaches this structure both by itself and after a learned potential has taken the relaxation's first steps. No distortion of lower symmetry was looked for, except any that an order of spins or orbitals brings, so the crystal may be unstable against one.", "No lower state came from starting with parallel spins."]}, "run_times": {"relaxation_and_ground_state": ["The learned potential PET-MAD, first guess at the structure, which DFT may not use (12 atoms): 17 s on 4 vCPUs (AMD EPYC).", "r²SCAN single point, 6 runs (12 atoms): from 16 s (196 k-points, light settings) to 57 s (450 k-points) on 4 vCPUs (Intel Xeon), summing to 4.2 min.", "r²SCAN relaxation (12 atoms, 243 k-points, 6 steps): 20 s on 16 vCPUs (Intel Xeon).", "r²SCAN relaxation (12 atoms, 100 k-points, 4 steps): 30 s on 4 vCPUs (Intel Xeon).", "r²SCAN single point with band energies (12 atoms, 288 k-points, bands at 173 k-points): 49 s on 16 vCPUs (Intel Xeon).", "Together these used 39 vCPU-minutes."]}}